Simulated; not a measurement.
{"formula": "CsErS2", "space_group": "R-3m", "property": "lattice thermal conductivity", "of": {"temperature_K": 600}, "method": {"name": "the phonons' Boltzmann equation with three-phonon, four-phonon and isotope scattering, and wave-like tunnelling between branches, on forces from r²SCAN+rVV10", "program": "Our DFT code, phono3py 4.13 and FourPhonon 1.3, with our own scripts for the force constants", "known_error": "In our test of r²SCAN near 300 K on 44 crystals that are bonded in three dimensions, it lay typically 13% above single crystals' measured values and 50% above polycrystals', and one in ten was off by a factor of 2."}, "notes": ["The crystal is taken as perfectly ordered, and any mixing of its elements on one kind of site, as in a solid solution, would usually lower the conductivity, and greatly if their masses differ widely.", "The conductivity is a mean over directions, for the perfect lattice as it is at 0 K, whether or not that survives to this temperature.", "The force constants were fitted to the forces in 108 randomly displaced supercells, with Born charges found by perturbation theory in our DFT code with r²SCAN.", "The strongest bonds set the cubic forces' share, which says little of a loosely held atom.", "The carriers' medians are weighted by the heat that each mode carries, and that of the free path needn't be the product of the other two. These medians follow whichever modes still carry the heat, so more scattering can raise them.", "Branches are counted from the lowest at each wavevector.", "The phonons' mesh has 3,969 wavevectors, and a listed mode's share of the heat is that of all its equivalent wavevectors together. The modes nearest Γ also stand for the longer waves that the mesh misses, so their shares, and those of the lowest frequencies, depend on the mesh. The four-phonon rates are sampled at random, so the lifetime and share of a mode that is scattered mostly that way can be far off.", "Tunnelling between branches is in the conductivity, and is left out of the shares of the heat and of the medians.", "The 4f levels of Er, which scatter phonons and hold heat in a real crystal, are left out.", "Wavevectors q are in the reciprocal axes of the conventional cell.", "Our tests of these vibrations against measurement had no crystal with a partly filled 4f shell in the core.", "The remaining notes are on the crystal's structure and ground state.", "Er is calculated as trivalent, with its 4f electrons held in the core, so their moment and levels are left out. Its PAW file is pslibrary's, regenerated with an added f projector that was set by agreement with VASP.", "The gap in r²SCAN+rVV10 is usually too narrow, but the 4f levels that are left out, above all Pr's and Tb's, can really lie inside a wide gap, and make the real one narrower still."], "caution": "Some of these results are doubtful; see the notes after them.", "structure": {"cell": {"a": 4.014, "c": 24.019}, "sites": [["Cs", "3a", 0, 0, 0], ["Er", "3b", 0, 0, 0.5], ["S", "6c", 0, 0, 0.2272]], "relaxed_in": "r²SCAN+rVV10", "starting_structure": "a calculated one from the Materials Project"}, "values": {"conductivity_W_per_m_K": 1.9, "conductivity_by_axis_W_per_m_K": {"a": 2.1, "b": 2.1, "c": 1.4}, "isotopically_pure_conductivity_W_per_m_K": 1.9, "conductivity_in_100_nm_grains_W_per_m_K": 1.5, "conductivity_by_axis_within_one_100_nm_grain_W_per_m_K": {"a": 1.7, "b": 1.7, "c": 1.0}, "frequency_below_which_heat_is_carried_in_100_nm_grains_cm-1": {"50%": 56, "90%": 114}, "percent_of_heat_by_the_lowest_three_branches_in_100_nm_grains": 59, "lattice_thermal_diffusivity_mm2_per_s": 1.3, "isochoric_heat_capacity_MJ_per_m3_K": 1.46, "heat_carriers": {"median_free_path_nm": 13, "median_speed_km_per_s": 2.0, "median_lifetime_ps": 5.6, "percent_of_heat_capacity_that_carries_half_the_heat": 2.3}, "frequency_below_which_heat_is_carried_cm-1": {"50%": 48, "90%": 109}, "percent_of_heat_by_frequency_cm-1": {"0 to 20": 16, "20 to 40": 25, "40 to 60": 22, "60 to 80": 13, "80 to 100": 11, "100 to 120": 8, "120 to 140": 1, "140 to 160": 0, "160 to 180": 0, "180 to 200": 1, "over 200": 5}, "percent_of_heat_by_branch": {"1": 25, "2": 20, "3": 20, "4": 5, "5": 17, "6": 7, "7 to 12": 5}, "modes_that_carry_the_most_heat": [{"branch": 3, "at": "q = (1/21, 0, 0)", "equivalent_wavevectors": 6, "frequency_cm-1": 19, "speed_km_per_s": 4.2, "lifetime_ps": 36, "percent_of_heat": 3.6}, {"branch": 1, "at": "q = (0, 1/21, 1/3)", "equivalent_wavevectors": 6, "frequency_cm-1": 16, "speed_km_per_s": 2.6, "lifetime_ps": 71, "percent_of_heat": 2.5}, {"branch": 2, "at": "q = (1/21, 0, 1/3)", "equivalent_wavevectors": 6, "frequency_cm-1": 16, "speed_km_per_s": 2.5, "lifetime_ps": 70, "percent_of_heat": 2.4}, {"branch": 3, "at": "q = (0, 0, 1/3)", "equivalent_wavevectors": 2, "frequency_cm-1": 20, "speed_km_per_s": 4.2, "lifetime_ps": 53, "percent_of_heat": 2.1}, {"branch": 2, "at": "q = (1/21, 0, 0)", "equivalent_wavevectors": 6, "frequency_cm-1": 11, "speed_km_per_s": 2.5, "lifetime_ps": 41, "percent_of_heat": 1.5}, {"branch": 3, "at": "q = (0, 1/21, 1/3)", "equivalent_wavevectors": 6, "frequency_cm-1": 25, "speed_km_per_s": 3.9, "lifetime_ps": 19, "percent_of_heat": 1.5}, {"branch": 1, "at": "q = (1/21, 0, 1/3)", "equivalent_wavevectors": 6, "frequency_cm-1": 13, "speed_km_per_s": 1.9, "lifetime_ps": 73, "percent_of_heat": 1.4}, {"branch": 1, "at": "q = (1/21, 1/21, 1/3)", "equivalent_wavevectors": 12, "frequency_cm-1": 21, "speed_km_per_s": 2.5, "lifetime_ps": 21, "percent_of_heat": 1.1}], "heat_capacity_weighted_anharmonic_linewidth_percent_of_frequency": 3.9, "cubic_forces_at_classical_thermal_displacements_percent_of_harmonic": 28, "four_phonon_percent_of_heat_carrying_phonons_scattering": 21, "tunnelling_percent_of_conductivity": 5}, "ground_state": {"method": "r²SCAN+rVV10", "program": "our DFT code", "energy_above_hull_meV_per_atom": 0, "magnetic_order_without_4f_moments": "none"}, "notes_on_the_results": {"notes": ["The conductivity would be 38% higher without four-phonon scattering, and 4% lower in the relaxation-time approximation.", "Our own correction for the longest sound waves, which phono3py's mesh samples poorly, gives 7% of the conductivity.", "The grains' walls are taken to scatter every phonon. The conductivity in grains includes 0.10 W/(m K) of tunnelling, which was calculated again with the walls' scattering added to the modes' widths. The values by axis within one grain include tunnelling.", "Tunnelling isn't calculated again for the mean values without four-phonon scattering and with one isotope of each element, but is held at 0.10 W/(m K).", "By the fitted force constants, the lowest optical mode at Γ is 59 cm⁻¹, moving the atoms mostly perpendicular to c, with 63% of its kinetic energy on Cs and 33% on Er; and the lowest mode of the waves that double the cell, at q = (0, 0, 3/2), is 38 cm⁻¹, moving the atoms mostly perpendicular to c, with 79% of its kinetic energy on Er and 21% on S. Under 40 cm⁻¹ the fit can be off by tens of cm⁻¹, and can hide a weak instability. A mode can be low because its atoms are heavy, so these shares needn't show which atom is held most loosely.", "A separate calculation of its harmonic spectrum, by frozen waves, found no imaginary mode at its own wavevectors."]}, "run_times": {"this_property": ["Drawing of randomly displaced supercells: 1 s on 4 vCPUs (AMD EPYC).", "Our DFT code, r²SCAN+rVV10 single point, 46 runs: from 6 s (28 atoms, 12 k-points) to 21 s (32 atoms, 24 k-points) on 16 vCPUs, summing to 7.8 min.", "Our DFT code, r²SCAN+rVV10 single point, 66 runs: from 7 s (16 atoms, 12 k-points) to 28 s (28 atoms, 2×2×2 k-mesh) on 4 vCPUs, summing to 18 min.", "Our DFT code, r²SCAN DFPT permittivity and Born charges with their ground state (4 atoms, 100 k-points, 240-point k-mesh for the field's response in a reduced basis, 1,400-point k-mesh for the sum of the electric susceptibility): 2.0 min on 4 vCPUs (AMD EPYC).", "phono3py and FourPhonon, phonon Boltzmann transport with three-phonon scattering and randomly sampled four-phonon processes, after a fit of force constants to given forces (4 atoms, 3,969 three-phonon q-points): 5.6 min on 16 vCPUs (AMD EPYC).", "Together these used 4.9 vCPU-hours."]}}